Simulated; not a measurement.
{"material": "amorphous SiO₂/largely crystalline HfO₂ with an oxide layer of 75% Dy and 25% Sc", "family": "dipole layers between amorphous silica and largely crystalline hafnia", "design": {"dopant": "Sc", "codopant": "Dy", "share": 75}, "added_cations_1e14_per_cm2": {"Dy": 5.44, "Sc": 1.81}, "method": "Learned potentials made this structure. NEP89 quenched the two films, and PET-MAD relaxed them, and then, with every mass set to 25 u, melted the middle of the stack at 5000 K, held it at 3200 K for 4.5 ps, cooled it to 1400 K in 9 ps and then to 100 K, and relaxed it. r²SCAN in our DFT code at 500 eV (PAW, Γ point, dipole correction) then relaxed it for up to 12 steps, towards 0.12 eV/Å. Atoms tagged 0 stayed where the potentials put them, and those tagged 2 moved as one body. The undoped stacks' and crystalline oxides' values were calculated beforehand in our DFT code, with the same PAW files. A threshold shift is the vacuum step of a blank, which is the same stack with a layer of HfO₂, less this stack's. The learned potential is poor for open 4f shells, so it melted Y in place of Dy, and only the DFT relaxation tells the two apart. There Dy is trivalent, with its 4f electrons held in the core, so their levels are left out of the gap.", "check_against_measurements": "This method missed its check: for six elements, differences between mean shifts were 0.32 V off, where 0.25 was allowed and predicting no change gives 0.44. That supports a large change's direction, and not its size. The other quantities are unchecked. Measured with Dy alone, in other stacks: about −0.25 V from a 1 nm cap, of which an unknown share reached the interface (Van Elshocht et al., Journal of Vacuum Science and Technology B 27, 209, 2009). Measured with Sc alone, in other stacks: −0.05 V for a whole film of its oxide, with fixed charge taken out (Adachi et al., ECS Transactions 11(4), 157, 2007).", "limits": "There is no silicon channel, gate metal or fixed charge, and the layer was put at the interface by hand. The potentials have no explicit long-range electrostatics. PET-MAD's energies favour large dipoles more than r²SCAN's do, so it probably exaggerates differences between layers. The slab's free faces can set its gap. The melt's height is fixed by an assumed volume for each oxide, which the added thickness mostly repeats.", "note": "This is one small glass. Its step scatters from glass to glass by 0.6 to 1.2 V, depending on the layer, so only the mean of many is a prediction. A state's shares are as our DFT code divides it among the atoms, and another division would give other shares.", "caution": "Some of these results are doubtful; see the notes after them.", "zero_of_the_shifts": "The blank only adds HfO₂ to HfO₂, which should shift nothing, yet its vacuum step lies 0.26 ± 0.05 V from that of the stack with no layer, for an unknown cause. So the zero of these shifts is unsure by about that much, and those from the blank were mostly more negative than the measured ones.", "threshold_shift_of_all_cells_V": {"mean": -0.432, "standard_error": 0.078, "cells": 127, "mean_from_the_stack_with_no_layer": -0.169}, "r2SCAN": {"vacuum_step_hafnia_less_silica_eV": -1.186, "slab_gap_eV": 4.426, "highest_filled_state_shares": {"O": 0.94, "Si": 0.01, "Hf": 0.03, "Dy": 0.01, "Sc": 0.0}, "lowest_empty_state_shares": {"O": 0.39, "Si": 0.0, "Hf": 0.61, "Dy": 0.0, "Sc": 0.0}, "threshold_shift_V": -0.153, "largest_force_left_eV_per_angstrom": 0.108, "dopants": {"Dy": {"effective_coordination_number": 5.28, "oxygen_bond_angstrom": 2.269, "share_of_its_oxygens_on_Si": 0.55, "share_of_its_oxygens_on_Hf": 0.52}, "Sc": {"effective_coordination_number": 5.12, "oxygen_bond_angstrom": 2.076, "share_of_its_oxygens_on_Si": 0.55, "share_of_its_oxygens_on_Hf": 0.45}}, "Si_O_Si_bridges": 41, "oxygens_on_one_Si": 14, "O_O_bonds": 0}, "structure_from_the_learned_potentials": {"cell_angstrom": [10.5, 10.5, 29.0], "elements": "O Si O O O O Si O O O Si O O O Si O O Si O Si O Si O O O Si O Si Si O Si Si O O O O Si O O O O O Si O O O O O Si Si Si Si O O O O O O O O Si O O Si Si Si O O Si O Si O Hf O O O Hf Hf Hf O O O Hf Hf O O O Hf Hf O O Hf O O O O Hf O O Hf Hf Hf O O O O O O Hf O Hf O O O O O Hf O Hf Hf O Hf O Hf O O O O O O Hf O Hf O O O O O Hf Hf O O O O O Dy O O O Dy O Dy O O O Dy Sc O O Dy Sc Dy O O", "tags": "10101111011001011011101010001011110111000010000100101010010000010110110022222221112212211212111112211222112221112121212121212121221122121211121111111111111111111111", "positions_angstrom": [[3.038, 10.207, 15.718], [9.276, 6.598, 8.871], [2.123, 0.163, 11.161], [2.996, 5.014, 5.154], [7.499, 2.563, 11.253], [6.857, 9.494, 13.336], [1.471, 4.305, 11.937], [3.418, 1.563, 13.089], [1.563, 6.036, 6.885], [8.631, 6.285, 10.311], [4.577, 2.101, 12.084], [9.256, 2.443, 7.439], [2.486, 1.594, 8.879], [8.351, 1.107, 13.436], [8.118, 1.306, 7.328], [9.668, 1.911, 10.132], [4.766, 6.327, 12.295], [5.619, 5.34, 8.425], [4.458, 1.238, 10.709], [3.161, 0.533, 9.948], [10.411, 4.395, 11.248], [3.418, 9.474, 7.408], [4.565, 5.019, 14.538], [8.483, 7.932, 8.353], [7.816, 3.727, 13.631], [4.455, 5.193, 5.857], [5.246, 6.572, 5.495], [1.819, 4.564, 6.222], [7.43, 2.36, 12.902], [4.248, 5.209, 7.515], [2.471, 0.194, 12.768], [0.293, 3.066, 10.23], [4.857, 7.675, 14.775], [0.408, 10.44, 16.392], [0.328, 7.123, 8.818], [9.648, 6.657, 13.571], [8.167, 10.114, 12.672], [1.618, 2.822, 11.181], [0.644, 3.569, 8.726], [4.739, 2.2, 7.571], [10.146, 8.079, 6.444], [4.772, 8.794, 6.833], [9.864, 8.177, 14.181], [6.522, 4.073, 7.906], [7.016, 1.912, 6.294], [3.622, 9.763, 9.011], [6.17, 6.789, 7.953], [8.056, 0.012, 11.072], [5.922, 2.996, 6.815], [5.887, 7.631, 6.58], [8.1, 1.409, 10.229], [8.675, 8.676, 6.927], [3.437, 9.474, 13.1], [8.685, 10.321, 6.976], [1.294, 0.444, 13.879], [0.257, 4.085, 6.119], [2.465, 3.141, 6.743], [1.416, 4.466, 13.514], [2.119, 8.528, 7.262], [7.323, 1.287, 8.742], [10.026, 3.853, 7.572], [3.101, 0.407, 6.675], [5.366, 3.873, 5.555], [4.242, 5.173, 11.308], [0.922, 7.451, 7.324], [1.653, 0.542, 15.505], [2.614, 5.243, 11.224], [9.201, 5.213, 7.972], [5.23, 6.312, 13.874], [5.136, 5.325, 9.96], [3.167, 1.871, 7.423], [7.318, 8.254, 6.09], [9.774, 2.401, 22.316], [8.419, 9.405, 23.777], [3.168, 5.901, 23.786], [8.418, 5.9, 23.778], [9.786, 5.9, 22.309], [7.117, 4.148, 23.415], [9.786, 9.402, 22.308], [9.575, 5.776, 20.073], [1.427, 0.962, 18.718], [7.064, 9.441, 19.842], [1.872, 7.651, 23.416], [7.124, 7.652, 23.408], [1.791, 6.067, 19.494], [8.36, 0.665, 21.826], [5.969, 2.403, 23.844], [0.218, 2.243, 17.613], [8.306, 7.678, 19.649], [3.11, 4.143, 21.835], [1.445, 3.814, 18.358], [1.864, 0.653, 23.423], [9.423, 3.959, 18.167], [5.149, 2.489, 16.307], [7.087, 5.921, 19.78], [7.054, 7.775, 17.98], [5.757, 9.45, 18.293], [0.716, 2.401, 23.846], [5.639, 4.149, 22.031], [5.488, 2.34, 18.228], [2.989, 4.365, 19.628], [4.534, 5.901, 22.314], [0.39, 4.149, 22.033], [5.978, 5.906, 23.836], [3.936, 2.465, 19.986], [9.464, 2.374, 20.206], [3.123, 7.653, 21.832], [5.638, 0.655, 22.032], [4.522, 2.402, 22.323], [1.711, 2.125, 16.054], [3.06, 0.511, 19.753], [6.578, 5.874, 16.412], [5.98, 9.4, 23.838], [6.83, 3.985, 18.08], [5.649, 7.653, 22.02], [9.188, 2.268, 16.191], [7.117, 0.654, 23.415], [6.929, 0.784, 17.976], [4.534, 9.403, 22.316], [0.437, 9.508, 18.576], [3.16, 2.404, 23.804], [3.024, 7.724, 19.59], [8.361, 4.142, 21.827], [8.126, 4.005, 19.749], [0.727, 5.905, 23.84], [4.363, 9.334, 20.12], [3.168, 9.404, 23.788], [6.243, 9.565, 16.201], [0.39, 0.656, 22.032], [3.109, 0.665, 21.837], [5.79, 5.946, 18.253], [9.443, 0.529, 18.21], [1.866, 4.148, 23.422], [8.411, 2.403, 23.795], [1.939, 8.298, 17.881], [0.401, 7.652, 22.023], [2.192, 5.796, 16.136], [8.374, 7.653, 21.822], [8.133, 0.748, 19.763], [0.154, 5.651, 18.273], [9.571, 9.413, 20.191], [0.726, 9.398, 23.839], [4.29, 5.949, 20.12], [1.804, 9.35, 20.097], [4.464, 7.661, 17.996], [8.33, 5.582, 12.27], [4.591, 3.676, 11.843], [8.806, 8.568, 15.376], [5.882, 1.761, 13.051], [2.857, 7.925, 15.971], [6.859, 2.36, 19.987], [3.449, 3.841, 15.889], [4.245, 4.373, 18.034], [9.518, 9.248, 12.98], [9.873, 7.653, 18.317], [8.456, 0.242, 16.227], [0.687, 5.812, 14.852], [9.87, 5.494, 16.281], [0.886, 7.933, 14.759], [8.053, 4.188, 16.149], [6.943, 7.691, 15.627], [5.017, 10.172, 14.365], [4.381, 0.536, 18.249], [6.867, 6.445, 13.801]]}, "structure_after_r2SCAN": {"cell_angstrom": [10.5, 10.5, 29.0], "elements": "O Si O O O O Si O O O Si O O O Si O O Si O Si O Si O O O Si O Si Si O Si Si O O O O Si O O O O O Si O O O O O Si Si Si Si O O O O O O O O Si O O Si Si Si O O Si O Si O Hf O O O Hf Hf Hf O O O Hf Hf O O O Hf Hf O O Hf O O O O Hf O O Hf Hf Hf O O O O O O Hf O Hf O O O O O Hf O Hf Hf O Hf O Hf O O O O O O Hf O Hf O O O O O Hf Hf O O O O O Dy O O O Dy O Dy O O O Dy Sc O O Dy Sc Dy O O", "tags": "10101111011001011011101010001011110111000010000100101010010000010110110022222221112212211212111112211222112221112121212121212121221122121211121111111111111111111111", "positions_angstrom": [[3.244, 9.931, 15.478], [9.276, 6.598, 8.871], [2.154, 0.084, 11.083], [2.996, 5.014, 5.154], [7.636, 2.46, 11.219], [7.017, 9.18, 13.131], [1.523, 4.087, 11.867], [3.464, 1.5, 13.019], [1.563, 6.036, 6.885], [8.619, 6.234, 10.275], [4.636, 2.038, 12.045], [9.256, 2.443, 7.439], [2.486, 1.594, 8.879], [8.421, 0.847, 13.328], [8.118, 1.306, 7.328], [9.74, 1.737, 10.026], [4.587, 6.296, 12.22], [5.619, 5.34, 8.425], [4.49, 1.255, 10.634], [3.183, 0.531, 9.92], [10.433, 4.197, 11.243], [3.418, 9.474, 7.408], [4.346, 5.21, 14.566], [8.483, 7.932, 8.353], [7.94, 3.476, 13.594], [4.455, 5.193, 5.857], [5.246, 6.572, 5.495], [1.819, 4.564, 6.222], [7.532, 2.14, 12.838], [4.248, 5.209, 7.515], [2.616, 0.066, 12.646], [0.324, 2.916, 10.171], [5.096, 7.676, 14.556], [0.646, 10.007, 16.127], [0.328, 7.123, 8.818], [9.774, 6.481, 13.249], [8.278, 9.875, 12.472], [1.642, 2.63, 11.101], [0.644, 3.569, 8.726], [4.739, 2.2, 7.571], [10.146, 8.079, 6.444], [4.772, 8.794, 6.833], [10.091, 8.005, 13.804], [6.522, 4.073, 7.906], [7.016, 1.912, 6.294], [3.622, 9.763, 9.011], [6.17, 6.789, 7.953], [8.085, -0.12, 10.921], [5.922, 2.996, 6.815], [5.887, 7.631, 6.58], [8.163, 1.305, 10.167], [8.675, 8.676, 6.927], [3.689, 9.418, 12.843], [8.685, 10.321, 6.976], [1.419, 0.194, 13.727], [0.257, 4.085, 6.119], [2.465, 3.141, 6.743], [1.577, 4.189, 13.442], [2.119, 8.528, 7.262], [7.323, 1.287, 8.742], [10.026, 3.853, 7.572], [3.101, 0.407, 6.675], [5.366, 3.873, 5.555], [4.224, 5.075, 11.263], [0.922, 7.451, 7.324], [1.844, 0.26, 15.332], [2.608, 5.033, 11.091], [9.201, 5.213, 7.972], [5.237, 6.256, 13.717], [5.156, 5.246, 9.952], [3.167, 1.871, 7.423], [7.318, 8.254, 6.09], [10.145, 2.174, 21.898], [8.79, 9.178, 23.359], [3.539, 5.674, 23.369], [8.79, 5.674, 23.36], [10.158, 5.673, 21.892], [7.488, 3.922, 22.998], [10.157, 9.175, 21.89], [9.895, 5.612, 19.704], [1.691, 0.726, 18.411], [7.39, 9.232, 19.458], [2.243, 7.424, 22.999], [7.495, 7.425, 22.99], [2.107, 5.852, 19.128], [8.731, 0.438, 21.409], [6.34, 2.176, 23.427], [0.377, 2.071, 17.504], [8.65, 7.429, 19.253], [3.481, 3.916, 21.418], [1.781, 3.567, 17.995], [2.235, 0.426, 23.006], [9.731, 3.878, 17.78], [5.188, 2.264, 15.958], [7.394, 5.693, 19.371], [7.35, 7.55, 17.605], [6.058, 9.211, 17.942], [1.087, 2.174, 23.428], [6.01, 3.922, 21.614], [5.726, 2.114, 17.842], [3.282, 4.166, 19.268], [4.905, 5.674, 21.896], [0.762, 3.922, 21.616], [6.35, 5.679, 23.418], [4.271, 2.239, 19.553], [9.859, 2.164, 19.677], [3.494, 7.426, 21.414], [6.009, 0.428, 21.614], [4.893, 2.176, 21.905], [1.878, 1.819, 15.874], [3.362, 0.272, 19.355], [6.822, 5.674, 16.02], [6.351, 9.173, 23.42], [7.079, 3.746, 17.704], [6.02, 7.426, 21.602], [9.485, 2.05, 15.968], [7.488, 0.427, 22.997], [7.189, 0.624, 17.616], [4.905, 9.176, 21.898], [0.744, 9.278, 18.23], [3.531, 2.177, 23.387], [3.346, 7.494, 19.217], [8.732, 3.915, 21.41], [8.433, 3.852, 19.355], [1.098, 5.678, 23.423], [4.706, 9.101, 19.722], [3.539, 9.177, 23.37], [6.587, 9.396, 15.898], [0.761, 0.429, 21.615], [3.48, 0.438, 21.419], [6.06, 5.728, 17.856], [9.698, 0.257, 17.879], [2.237, 3.921, 23.005], [8.782, 2.176, 23.378], [2.249, 8.068, 17.548], [0.772, 7.425, 21.606], [2.016, 5.625, 16.153], [8.745, 7.426, 21.405], [8.386, 0.545, 19.387], [0.531, 5.52, 17.76], [9.899, 9.145, 19.811], [1.097, 9.172, 23.421], [4.626, 5.725, 19.73], [2.145, 9.118, 19.745], [4.754, 7.427, 17.597], [8.38, 5.324, 12.129], [4.69, 3.634, 11.895], [9.069, 8.39, 15.013], [5.97, 1.588, 12.93], [3.076, 7.639, 15.65], [7.201, 2.185, 19.654], [3.442, 3.601, 15.732], [4.487, 4.205, 17.649], [9.698, 9.08, 12.623], [10.18, 7.436, 17.892], [8.756, 0.019, 15.912], [0.783, 5.662, 14.56], [9.91, 5.408, 15.872], [1.126, 7.716, 14.326], [8.306, 3.969, 15.845], [7.208, 7.526, 15.274], [5.215, 10.036, 14.217], [4.665, 0.279, 17.85], [6.85, 6.172, 13.474]]}, "notes_on_the_results": {"known_limit": "Where our DFT code holds a lanthanide's 4f shell in the core, it uses pslibrary's PAW files with an added f projector. That projector was set by agreement with VASP, so a repeat in VASP isn't wholly independent. "}, "run_times": ["melt and quench of 2 cells with the learned potential PET-MAD, 64 runs (164 atoms): 2,870 to 5,125 s each on 4 vCPUs (AMD EPYC).", "r²SCAN relaxation in our DFT code, 128 runs (164 atoms): 122 to 1,159 s each on 16 vCPUs (AMD EPYC, Intel Xeon).", "HSE06 single point in our DFT code, 4 runs (164 atoms): 461 to 818 s each on 16 vCPUs (AMD EPYC, Intel Xeon)."]}